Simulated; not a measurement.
{"formula": "Ni3RuGa4", "space_group": "P4/mmm", "property": "Bader charges", "method": {"name": "r²SCAN, with Bader's analysis of the density", "program": "our DFT code", "known_error": "In our tests on over 100 crystals, our DFT code's and VASP's mean charges of an element differed by 0.01 e in the median, and by about 0.3 e at most, in perchlorates, where our DFT code's match a calculation with all the electrons."}, "notes": ["Sites are numbered by element in the order of the structure's list, and are given only where an element's atoms differ by 0.05 e or more.", "A Bader charge is not an oxidation state: in a salt it's usually smaller, and in an alloy it also counts how the atoms share the space.", "Our own script averages the atoms' charges, and gives any maximum of the density on a bond between two like atoms of a non-metal or metalloid to those atoms.", "Electrons between the atoms, as in an electride, count as an atom's unless the density has a maximum there."], "values": {"mean_charges_e": {"Ni": -0.32, "Ru": -0.66, "Ga": 0.4}, "charges_of_unlike_sites_e": {"Ga1": 0.33, "Ga2": 0.48}, "mean_basin_volumes_Å3": {"Ni": 12.2, "Ru": 16.0, "Ga": 11.6}}, "structure": {"cell": {"a": 2.995, "c": 11.033}, "sites": [["Ni", "1a", 0, 0, 0], ["Ni", "2g", 0, 0, 0.2407], ["Ru", "1b", 0, 0, 0.5], ["Ga", "2h", 0.5, 0.5, 0.122], ["Ga", "2h", 0.5, 0.5, 0.3695]], "relaxed_in": "r²SCAN", "starting_structure": "a calculated one from the Alexandria database"}, "ground_state": {"method": "r²SCAN", "program": "our DFT code", "energy_above_hull_meV_per_atom": 44, "magnetic_order": "none"}, "run_times": {"this_property": ["Our DFT code, r²SCAN single point with Bader charges (8 atoms, 864 k-points): 28 s on 4 vCPUs (AMD EPYC)."]}}